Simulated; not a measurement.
{"formula": "Ti2RhAl", "space_group": "I4/mmm", "property": "electric field gradients and quadrupole couplings", "method": {"name": "r²SCAN", "program": "dft", "known_error": "In our tests on 74 crystals, none a known magnet or with a U, 83 quadrupole couplings lay typically 10% from the measured ones, but small ones can be far off, and in four salts with nearly degenerate d orbitals Fe's Mössbauer splittings were mostly 1.6 to 3 times too large."}, "notes": ["The gradients are for atoms at rest. Vzz is the tensor's principal value of largest size. A coupling is the size of eQVzz/h, for the isotope's tabulated quadrupole moment Q (Stone, IAEA, INDC(NDS)-0833, 2021). A site's number counts its element's sites in the structure's order.", "The gradients are those of the magnetic state, whose order, uneven filling of the orbitals or slight distortion can give a site a gradient or an asymmetry that the structure's symmetry forbids. Where it makes a site's atoms differ, the largest is given. An NQR line leaves out the hyperfine field of that order, which would split it.", "The remaining notes are on the crystal's structure and ground state.", "r²SCAN can give a metal moments that are too large, or that the real one lacks, and can choose the wrong order."], "caution": "Some of these results are doubtful; see the notes after them.", "structure": {"cell": {"a": 4.24, "c": 13.612}, "sites": [["Ti", "4c", 0, 0.5, 0], ["Ti", "4e", 0, 0, 0.1319], ["Rh", "4d", 0, 0.5, 0.25], ["Al", "4e", 0, 0, 0.3596]], "relaxed_in": "r²SCAN", "starting_structure": "a calculated one from the Alexandria database"}, "values": {"sites": {"Ti1": {"Vzz_1e21_V_per_m2": -4.37, "asymmetry": 0.52, "isotope": "49Ti", "quadrupole_coupling_size_MHz": 26.1, "highest_NQR_line_MHz": 5.43}, "Ti2": {"Vzz_1e21_V_per_m2": -1.14, "asymmetry": 0.0, "isotope": "49Ti", "quadrupole_coupling_size_MHz": 6.83, "highest_NQR_line_MHz": 1.46}, "Rh": {"Vzz_1e21_V_per_m2": -1.58, "asymmetry": 0.0}, "Al": {"Vzz_1e21_V_per_m2": 0.02}}}, "ground_state": {"method": "r²SCAN", "program": "dft", "energy_above_hull_meV_per_atom": 64, "magnetic_order": "antiferromagnetic"}, "notes_on_the_results": {"notes": ["By Löwdin's projections, Al's p orbital along the axis of Vzz holds 0.87 electrons, and the two across it 0.88 each on average. These counts move charge from anions to cations, so they compare only between sites with like neighbours, and to about 0.03 electron. In our tests an imbalance of under 0.2 electron followed the gradient poorly.", "At Ti1, Ti2 and Rh, a coarser mesh of k-points may change the gradient by up to a quarter, or by 0.04 × 10²¹ V/m² where it is small.", "At Al the asymmetry comes out as 0.00, with Vzz along c, and 27Al's coupling and highest NQR line as 0.088 and 0.026 MHz. Only Vzz is given as a value, and it shows only that the gradient is near zero, since in a metal so small a one may be mostly the k-mesh's noise."]}, "run_times": {"this_property": ["r²SCAN single point with electric field gradients, 2 runs (8 atoms, spin-polarised): 31 s (1,728 k-points) and 50 s (3,200 k-points) on 16 vCPUs (AMD EPYC).", "r²SCAN single point (8 atoms, 800 k-points, spin-polarised): 38 s on 16 vCPUs (Intel Xeon).", "Together these used 32 vCPU-minutes."]}}